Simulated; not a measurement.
{"formula": "Ca2MnGaSe5", "space_group": "Cmc2_1", "property": "plasma frequency and Fermi velocity", "method": {"name": "r²SCAN", "program": "The DFT code and BoltzTraP2 26.3.1", "known_error": "In our tests on 28 metals, its plasma frequencies missed the measured ones by 13% in the median and were mostly too high, most of all in the magnets Fe and FeSn, at 1.7 and 2.6 times the measured."}, "notes": ["BoltzTraP2 interpolated the bands from 1602 irreducible k-points. The sums over the Fermi surface are at 300 K, without spin–orbit coupling. The plasma frequency is Drude's, unscreened. All electrons are taken to have one mean free path λ, which isn't calculated. Correlations that make electrons heavier are left out.", "These are the figures of the magnetic order that is given, and can change much with that order.", "The remaining notes are on the crystal's structure and ground state.", "Without a U, r²SCAN can turn an insulating sulfide or selenide with moments into a metal, as r²SCAN did GaV₄S₈ in our tests, though most such metals had no gap in HSE06 either.", "r²SCAN can give a metal moments that are too large, or that the real one lacks, and can choose the wrong order."], "caution": "Some of these results are doubtful; see the notes after them.", "structure": {"cell": {"a": 3.887, "b": 17.737, "c": 12.546}, "sites": [["Ca", "4a", 0, 0.0999, 0], ["Ca", "4a", 0, 0.1255, 0.34], ["Mn", "4a", 0, 0.2257, 0.6067], ["Ga", "4a", 0, 0.4284, 0.2099], ["Se", "4a", 0, 0.0574, 0.5956], ["Se", "4a", 0, 0.2693, 0.9682], ["Se", "4a", 0, 0.2935, 0.2405], ["Se", "4a", 0, 0.3671, 0.6604], ["Se", "4a", 0, 0.4921, 0.3746]], "relaxed_in": "r²SCAN", "starting_structure": "a calculated one from the Alexandria database"}, "values": {"plasma_frequency_eV": 1.34, "rms_fermi_velocity_1e5_m_per_s": 2.82, "resistivity_times_mean_free_path_1e-16_ohm_m2": 86.3, "lowest_plasma_frequency_eV": 1.28, "highest_plasma_frequency_eV": 1.38, "resistivity_times_mean_free_path_along_best_axis_1e-16_ohm_m2": 70.4, "resistivity_times_mean_free_path_along_worst_axis_1e-16_ohm_m2": 105, "spin_polarisation_of_current_percent": 100}, "ground_state": {"method": "r²SCAN", "program": "dft", "energy_above_hull_meV_per_atom": 75, "magnetic_order": "ferromagnetic", "kind_of_order_is_decided_in_this_method": false}, "notes_on_the_results": {"notes": ["The plasma frequency is 1.38 eV along a, 1.36 along c and 1.28 along b, with a root mean square of 1.34.", "The resistivity times λ is 70.4 × 10⁻¹⁶ Ω m² along b, 90.5 along a and 105 along c, with a harmonic mean of 86.3.", "The mean plasma frequency is 1.34 eV for the majority spin and 0.00 eV for the minority spin, which add in squares. In these sums the two spins have 0.21 and 0.00 states per eV and atom. With one relaxation time, the current's spin polarisation is 100%, in favour of the majority spin.", "In this method it has few carriers, whose number rests on a slight overlap of the bands, so these figures are only rough.", "The remaining notes are on the crystal's structure and ground state.", "The magnetic order is undecided, since the lowest states are too close to rank with confidence."]}, "run_times": {"this_property": ["r²SCAN single point with band energies, 13 runs (18 atoms, 240 k-points, spin-polarised): from 73 s (bands at 48 k-points) to 4.6 min (bands at 320 k-points) on 16 vCPUs (AMD EPYC), summing to 40 min.", "BoltzTraP2, band interpolation and Boltzmann transport, 5 runs (18 atoms, 6 bands): from 2 s (48 irreducible k-points) to 16 s (1,602 irreducible k-points) on 4 vCPUs (AMD EPYC), summing to 27 s.", "Together these used 11 vCPU-hours."]}}